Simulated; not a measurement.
{"formula": "U2CuSb4", "space_group": "P-4m2", "property": "Bader charges", "method": {"name": "r²SCAN, with Bader's analysis of the density", "program": "our DFT code", "known_error": "In our tests on over 100 crystals, our DFT code's and VASP's mean charges of an element differed by 0.01 e in the median, and by about 0.3 e at most, in perchlorates, where our DFT code's match a calculation with all the electrons."}, "notes": ["Sites are numbered by element in the order of the structure's list, and are given only where an element's atoms differ by 0.05 e or more.", "A Bader charge is not an oxidation state: in a salt it's usually smaller, and in an alloy it also counts how the atoms share the space.", "Our own script averages the atoms' charges, and gives any maximum of the density on a bond between two like atoms of a non-metal or metalloid to those atoms.", "Electrons between the atoms, as in an electride, count as an atom's unless the density has a maximum there.", "The values leave out spin–orbit coupling.", "The remaining notes are on the crystal's structure and ground state.", "A partly filled 5f shell has several states in r²SCAN, and a calculation can end in one that is up to 0.1 eV per atom above the lowest, with another gap and another ranking of the magnetic orders. In our tests, r²SCAN's volumes for metals with moments on uranium ran from 4% too small to 7% too large.", "DFT can miss strong correlation in the 5f bands of uranium, so the real states at the Fermi level may be quite different.", "r²SCAN can give a metal moments that are too large, or that the real one lacks, and can choose the wrong order."], "caution": "The crystal's structure or ground state is in some doubt; see the notes after the results.", "structure": {"cell": {"a": 4.357, "c": 9.467}, "sites": [["U", "2g", 0, 0.5, 0.2387], ["Cu", "1a", 0, 0, 0], ["Sb", "1c", 0.5, 0.5, 0.5], ["Sb", "1d", 0, 0, 0.5], ["Sb", "2g", 0, 0.5, 0.8546]], "relaxed_in": "r²SCAN", "starting_structure": "a calculated one from the Alexandria database"}, "values": {"mean_charges_e": {"U": 1.51, "Cu": -0.32, "Sb": -0.67}, "charges_of_unlike_sites_e": {"Sb1": -0.56, "Sb2": -0.5, "Sb3": -0.81}, "mean_basin_volumes_Å3": {"U": 22.7, "Cu": 15.0, "Sb": 29.8}}, "ground_state": {"method": "r²SCAN", "program": "our DFT code", "energy_above_hull_meV_per_atom": 0, "magnetic_order": "antiferromagnetic"}, "notes_on_the_results": {"notes": ["The remaining notes are on the crystal's structure and ground state.", "The ground state's moments on uranium are the spins alone, without the orbital moments that spin–orbit coupling brings. The real moments on uranium, and their order, may be quite different, and in many such metals they vanish."]}, "run_times": {"this_property": ["Our DFT code, r²SCAN single point with Bader charges (28 atoms, 128 k-points, spin-polarised): 7.4 min on 16 vCPUs (Intel Xeon)."]}}